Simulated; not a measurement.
{"formula": "AcV3(BO3)4", "space_group": "R3", "property": "Bader charges", "method": {"name": "r²SCAN+U (U = 1 eV on V), with Bader's analysis of the density", "program": "our DFT code", "known_error": "In our tests on over 100 crystals, our DFT code's and VASP's mean charges of an element differed by 0.01 e in the median, and by about 0.3 e at most, in perchlorates, where our DFT code's match a calculation with all the electrons."}, "notes": ["Sites are numbered by element in the order of the structure's list, and are given only where an element's atoms differ by 0.05 e or more.", "A Bader charge is not an oxidation state: in a salt it's usually smaller, and in an alloy it also counts how the atoms share the space.", "Our own script averages the atoms' charges, and gives any maximum of the density on a bond between two like atoms of a non-metal or metalloid to those atoms.", "The values leave out spin–orbit coupling.", "The remaining notes are on the crystal's structure and ground state.", "In our tests on oxides, the gap in r²SCAN with a U missed measured ones by 0.5 eV on average, and was about as often too wide as too narrow.", "r²SCAN+U can choose the wrong magnetic order, or give one to a crystal that really has none.", "With a U, an order of the d orbitals can distort a crystal far more than it really does."], "caution": "The crystal's structure or ground state is in some doubt; see the notes after the results.", "structure": {"cell": {"a": 9.679, "c": 7.77}, "sites": [["Ac", "3a", 0, 0, 0], ["V", "9b", 0.0074, 0.559, 0.0244], ["B", "3a", 0, 0, 0.5143], ["B", "9b", 0.1107, 0.3381, 0.8522], ["O", "9b", 0.0105, 0.5895, 0.5333], ["O", "9b", 0.0262, 0.2101, 0.205], ["O", "9b", 0.1327, 0.4354, 0.4866], ["O", "9b", 0.1447, 0.1424, 0.5173]], "relaxed_in": "r²SCAN+U (U = 1 eV on V)", "starting_structure": "a calculated one from the Alexandria database"}, "values": {"mean_charges_e": {"Ac": 2.36, "V": 2.03, "B": 2.42, "O": -1.51}, "charges_of_unlike_sites_e": {"O1": -1.52, "O2": -1.54, "O3": -1.5, "O4": -1.48}, "mean_basin_volumes_Å3": {"Ac": 20.1, "V": 8.1, "B": 1.5, "O": 13.3}}, "ground_state": {"method": "r²SCAN+U", "program": "our DFT code", "energy_above_hull_meV_per_atom": 28, "magnetic_order": "ferromagnetic"}, "notes_on_the_results": {"notes": ["The remaining notes are on the crystal's structure and ground state.", "The crystal's relaxation began in space group R32 with 20 atoms in the primitive cell, and didn't keep that symmetry."]}, "run_times": {"this_property": ["Our DFT code, r²SCAN+U single point with Bader charges (20 atoms, 256 k-points, spin-polarised): 2.3 min on 16 vCPUs (Intel Xeon)."]}}